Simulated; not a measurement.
{"formula": "VOF2", "space_group": "P1", "property": "orbital make-up of the electronic states", "method": {"name": "r²SCAN+U (U = 1 eV on V), with Löwdin's projections of the states", "program": "our DFT code", "known_error": "In our tests on eleven compounds of Cr to Ni, VASP's U, which acts on other orbitals than our DFT code's, gave the d states 1 to 9 points more of the valence edge, in one made the lowest empty state another band's, and moved the d states' centre up by up to 0.4 eV and the anion's p down by up to 0.6 in the five where those were compared, while another choice of orbitals often changes a share by 10 to 60% of itself."}, "notes": ["Our DFT code projects the states on free atoms' orbitals, made orthogonal by Löwdin's method, and our own script averages over energy, so counts and shares are approximate.", "A shell's centre is the mean energy of the middle 80% of its filled states, over all its element's atoms, and its marks are the means around their 10% and 90% points. Its count includes its share of the bonds, so a formally empty shell has one too.", "What a shell has below the lowest energy that is counted, as in the 2s bands of N, O and F, is left out, so its count can be short.", "Energies are from the valence-band top, and states are counted down to −12 eV. A shell may have gaps between its marks, so its centre is a mean and needn't be a level. Weight in a distant band can pull a mark far out, and the centre too.", "The U lowers the filled states of the shell that it acts on and raises the empty ones, so these figures depend on its size.", "The shares of the highest filled and the lowest empty state are means over any states that are degenerate with them. Those within 0.3 eV can differ, since a flatter band nearby can outweigh that state.", "The rest of the states lies in shells that aren't named, such as most elements' outer s, or in no orbital, as between the atoms. Most metals' empty p shells aren't projected on, so their neighbours' counts and shares take in part of that weight.", "The remaining notes are on the crystal's structure and ground state.", "In our tests on five chlorides and bromides, the gap in r²SCAN with a U was up to 1.5 eV too narrow. We have tested no fluoride, whose gap may be several eV too narrow.", "r²SCAN+U can choose the wrong magnetic order, or give one to a crystal that really has none."], "caution": "The crystal's structure or ground state is in some doubt; see the notes after the results.", "values": {"filled_shells": {"V 3d": {"electrons_per_atom": 2.9, "centre_eV": -3.71, "lower_mark_eV": -6.5, "upper_mark_eV": -0.3}, "O 2p": {"electrons_per_atom": 4.6, "centre_eV": -3.73, "lower_mark_eV": -5.8, "upper_mark_eV": -2.3}, "F 2p": {"electrons_per_atom": 5.6, "centre_eV": -4.86, "lower_mark_eV": -6.6, "upper_mark_eV": -3.1}}, "shares_within_0.3_eV_of_the_valence_band_top_percent": {"V 3d": 79, "F 2p": 15, "O 2p": 4, "the rest": 1}, "shares_within_0.3_eV_of_the_conduction_band_bottom_percent": {"V 3d": 78, "O 2p": 13, "F 2p": 7, "the rest": 2}, "shares_of_the_highest_filled_state_percent": {"V 3d": 78, "F 2p": 15, "O 2p": 6, "the rest": 1}, "shares_of_the_lowest_empty_state_percent": {"V 3d": 80, "O 2p": 12, "F 2p": 5, "the rest": 3}, "other_spins_edge_below_the_valence_band_top_eV": 1.6, "other_spins_edge_above_the_conduction_band_bottom_eV": 0.29, "top_and_bottom_have_opposite_spins": false}, "structure": {"cell": {"a": 5.136, "b": 5.128, "c": 13.11, "alpha": 90.09, "beta": 90.34, "gamma": 119.9}, "sites": [["V", "1a", 0, 0, 0], ["V", "1a", 0.0142, -0.0019, 0.4939], ["V", "1a", 0.3268, 0.7071, 0.3278], ["V", "1a", 0.3669, 0.6686, 0.8375], ["V", "1a", 0.628, 0.327, 0.1631], ["V", "1a", 0.7344, 0.3616, 0.6661], ["O", "1a", -0.0092, 0.5724, 0.7501], ["O", "1a", 0.0774, 0.7757, 0.4196], ["O", "1a", 0.3488, 0.2581, 0.0862], ["O", "1a", 0.411, -0.0044, 0.2524], ["O", "1a", 0.6521, 0.7494, 0.914], ["O", "1a", 0.9156, 0.2686, 0.5856], ["F", "1a", 0.0665, 0.3317, 0.9157], ["F", "1a", 0.2543, 0.9297, 0.9134], ["F", "1a", 0.2509, 0.3582, 0.4174], ["F", "1a", 0.3376, 0.106, 0.5858], ["F", "1a", 0.4108, 0.4056, 0.7472], ["F", "1a", 0.5805, -0.0019, 0.7422], ["F", "1a", 0.5965, 0.5976, 0.2565], ["F", "1a", 0.6553, 0.9356, 0.4223], ["F", "1a", 0.7469, 0.0758, 0.0867], ["F", "1a", 0.7469, 0.6807, 0.5886], ["F", "1a", 0.9349, 0.6725, 0.0865], ["F", "1a", 0.9933, 0.4112, 0.2503]], "relaxed_in": "r²SCAN+U (U = 1 eV on V)", "starting_structure": "a calculated one from the Materials Project"}, "ground_state": {"method": "r²SCAN+U", "program": "our DFT code", "energy_above_hull_meV_per_atom": 26, "magnetic_order": "ferromagnetic", "kind_of_order_is_decided_in_this_method": false}, "notes_on_the_results": {"notes": ["The remaining notes are on the crystal's structure and ground state.", "The crystal lies 26 meV per atom above another structure of this formula, one from our own calculations in space group Cc.", "The magnetic order is undecided, since the lowest states are too close to rank with confidence.", "The electrons with a U may settle in several states, and this is the lowest that a search found in this cell."]}, "run_times": {"this_property": ["Our DFT code, r²SCAN+U single point with density of states (24 atoms, 108 k-points, 845-point k-mesh for the density of states, spin-polarised): 7.0 min on 16 vCPUs (AMD EPYC)."]}}